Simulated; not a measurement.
{"formula": "BaMgB2O5", "space_group": "C2", "property": "spin–orbit splittings at the band edges", "method": {"name": "r²SCAN with spin–orbit coupling", "program": "our DFT code", "known_error": "In our tests on 11 semiconductors with no atom heavier than tellurium, r²SCAN's split-off energies were typically 5% under the measured ones (in Carrier and Wei, arXiv:cond-mat/0403409), while its gaps are usually too narrow, and its spin splittings have had only one test against measurement (Sakano et al., arXiv:1205.3005)."}, "notes": ["The bands, and so the gap, were made self-consistent with spin–orbit coupling, with no atom moved.", "Coordinates of k are in the reciprocal axes of the conventional cell.", "The remaining notes are on the crystal's structure and ground state.", "The gap in r²SCAN is typically 20 to 30% too narrow, by our tests."], "values": {"r²SCAN_gap_without_the_coupling_eV": 5.03, "r²SCAN_gap_with_the_coupling_eV": 5.02, "valence_top_at": "near k = (0.21, 1, 0.19)", "conduction_bottom_at": "Γ", "valence_spin_splitting_meV": 14, "conduction_spin_splitting_meV": 0, "conduction_spin_splitting_coefficient_α_eV_Å": "under 0.05"}, "structure": {"cell": {"a": 6.405, "b": 9.217, "c": 4.037, "beta": 97.75}, "sites": [["Ba", "2a", 0, 0, 0], ["Mg", "2b", 0, 0.4032, 0.5], ["B", "4c", 0.1725, 0.6931, 0.3741], ["O", "2b", 0, 0.7618, 0.5], ["O", "4c", 0.1979, 0.2793, 0.7798], ["O", "4c", 0.2067, 0.5485, 0.4127]], "relaxed_in": "r²SCAN", "starting_structure": "a calculated one, made by putting other elements into a structure from the Materials Project or the Crystallography Open Database and relaxing it with the learned potential PET-OMat"}, "ground_state": {"method": "r²SCAN", "program": "our DFT code", "energy_above_hull_meV_per_atom": 25, "magnetic_order": "none"}, "repeats": [{"of": "a study of the band edges with spin–orbit coupling", "report": ["VASP calculated the crystal again in r²SCAN with spin–orbit coupling, self-consistently and with no atom moved. VASP's levels were taken at the k-points of our DFT code's edges. The bands without the coupling are our DFT code's, and so is the finding of which levels have opposed spins.", "Band gap with the coupling: 5.02 eV, indirect, from a point near k = (0.21, 1, 0.19) to Γ. Here k is in the reciprocal axes of the conventional cell.", "Without the coupling, neither edge is a threefold level that lies clear of the other bands, so no split-off energy is given.", "Spins at the valence edge: the band's two branches lie 13 meV apart. The edge is a valley away from the k-points at which time reversal makes them meet, so it has no linear coefficient.", "Spins at the conduction edge: the band's two branches lie within 1 meV of each other. Near Γ they have no splitting that is linear in k, or one with a coefficient under 0.05 eV Å. The fit gives about 0.026, which is too small for this tool to resolve."]}], "notes_on_the_results": {"notes": ["Without the coupling, neither edge is a threefold level that lies clear of the other bands, so no split-off energy is given.", "Spins at the valence edge: the band's two branches lie 14 meV apart, with their spins roughly along [1 0 3]. The edge is a valley away from the k-points at which time reversal makes them meet, so it has no linear coefficient.", "Spins at the conduction edge: the band's two branches lie within 1 meV of each other. Near Γ they have no splitting that is linear in k, or one with a coefficient under 0.05 eV Å. The fit gives about 0.017, which is too small to be resolved here.", "The remaining notes are on the crystal's structure and ground state.", "The crystal lies 25 meV per atom above another structure of this formula, one built by analogy with a form of SrMgB₂O₅, in space group P2_1/c."]}, "run_times": {"this_property": ["Our DFT code, r²SCAN+SOC single point with band energies (9 atoms, 80 k-points, with a search for the band edges over many further k-points): 15 s on 16 vCPUs (AMD EPYC)."]}}